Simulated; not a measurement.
{"material": "P-3m1 ZrTe₂(0001) on Cmcm ZrTe₅(010)", "family": "joints between two conductors", "design": {"substrate": "ZrTe5", "film": "ZrTe2", "fit": 1}, "method": "One abrupt interface between two stoichiometric slabs in vacuum, at 0 K, with the film strained to the substrate. Indices are on the axes of each space group's standard setting. Each crystal was relaxed beforehand in r²SCAN+rVV10 in VASP. The learned potential PET-MAD ranked its faces and endings, and with D3 chose the arrangement, and but for magnetic metals and some other magnets set the film's thinning and inner displacements and each slab's far face, which DFT holds as they are. r²SCAN+rVV10 in our DFT code (PAW, 480 eV, dipole correction) relaxed up to 6 Å on each side of the interface, and the same atoms of each slab alone, for up to three pairs of endings. The values are those of the pair with the highest work of separation less the cost of its two cuts, which is the potential's less what the bare slabs gain in DFT.", "check_against_measurements": {"summary": "The works were compared with published values for 30 pairs. The 6 pairs of solid elements, whose values rest on estimated surface energies, were 0.27 J/m² off (root mean square), but the 24 of a metal on a carbide, nitride or boride, mostly measured as liquid drops and then raised by 28% (the median by which the solid metals' calculated surface energies exceed their liquids' measured surface tensions), were 1.3 J/m² too high on average, and their differences hardly beat predicting none (1.15 against 1.26 J/m²). The work functions of 41 faces, nearly all of elements, were 0.31 eV off, and 0.11 eV too low on average. Works between other compounds, and the distance, are unchecked. About a fifth of the library was added after this comparison: most of its magnets, ordered alloys and semimetals, every crystal of over 24 atoms, and those with Pr, Nd or a noble gas.", "properties": {"work of separation": {"bar": "missed, with an error in a change of 1.18 J/m², against a bar of 0.45 and 1.44 for predicting no change", "least_change_taken_as_resolved": "1.45 J/m²"}, "contact potential": {"bar": "missed, with an error in a change of 0.41 eV, against a bar of 0.30 and 0.82 for predicting no change", "least_change_taken_as_resolved": "0.45 eV"}}}, "warnings": ["Nothing tests how far the two crystals would react in time, or whether this interface could be grown. Other faces, endings or oxygen contents can give very different values."], "caution": "Some of these results are doubtful; see the notes after them.", "substrate": {"formula": "ZrTe5", "space_group": "Cmcm", "lattice_lengths_A": [4.016, 14.85, 13.684], "face": "(010)", "cells_in_the_ending": 1, "outer_planes_before_relaxing": "Te₂, ZrTe at 1.6 Å, Te₂ at 2.1 Å", "on_the_relaxed_bare_face": "each element's outermost atom lies at a depth of 0.0 Å for Te and 1.7 Å for Zr", "bare_work_function_eV": 4.51}, "film": {"formula": "ZrTe2", "space_group": "P-3m1", "lattice_lengths_A": [3.989, 3.989, 6.779], "face": "(0001)", "cells_in_the_ending": 1, "outer_planes_before_relaxing": "Te, Zr at 1.8 Å", "on_the_relaxed_bare_face": "each element's outermost atom lies at a depth of 0.0 Å for Te and 1.8 Å for Zr", "note": "The lattice lengths are the unstrained crystal's, and the bare levels the strained film's.", "bare_work_function_eV": 5.01}, "fit": "8 cells of ZrTe₂(0001) on 2 of ZrTe₅(010), with [11-20] along [100], in 109.9 Å² and 96 atoms; the film is strained by +0.7% and −1.0% in the plane and +0.1% along its normal", "values": {"work_of_separation_J_per_m2": 0.21, "shortest_distance_across_A": 3.82, "contact_potential_eV": 0.5}, "standard_errors": {"contact_potential_eV": 0.12}, "definitions": {"work_of_separation_J_per_m2": "The energy to part the interface into two relaxed slabs, with the film still strained.", "shortest_distance_across_A": "The shortest distance between an atom of the substrate and one of the film.", "contact_potential_eV": "The film's work function less the substrate's, on the bare faces that join.", "standard_errors": "Rough allowances for tied endings, a field in a slab, charge in r²SCAN's bands or a semimetal's gap on the k-mesh. They aren't statistical, and leave out the method's own error."}, "search": ["the learned potential PET-MAD, with D3's dispersion, relaxed 32 placings, and has a work of separation of 0.22 J/m² for this one", "ZrTe₅ ends, before relaxing and in one cell of its face, in Te₂, ZrTe at 1.6 Å, Te₂ at 2.1 Å", "ZrTe₂ ends, before relaxing and in one cell of its face, in Te, Zr at 1.8 Å"], "other_endings": [], "bonding": "shortest distance across 3.82 Å (Te–Te, the film's atom first); contacts within 1.17 times their covalent radii and 0.7 Å of both atoms' shortest: none", "structure": {"cell_A": [[8.032, 0.0, 0.0], [0.0, 13.684, 0.0], [0.0, 0.0, 40.32]], "symbols": "Te Te Te Zr Te Te Te Te Zr Te Te Te Te Te Te Zr Te Te Te Te Zr Te Te Te Te Te Te Zr Te Te Te Te Zr Te Te Te Te Te Te Zr Te Te Te Te Zr Te Te Te Te Zr Te Te Zr Te Te Zr Te Te Zr Te Te Zr Te Te Zr Te Te Zr Te Te Zr Te Te Zr Te Te Zr Te Te Zr Te Te Zr Te Te Zr Te Te Zr Te Te Zr Te Te Zr Te", "substrate_atoms": 48, "positions_from_the_learned_potential_A": [[2.0, 2.04, 7.11], [2.0, 4.79, 7.1], [4.01, 10.27, 8.51], [8.03, 3.42, 8.8], [2.0, 7.71, 9.2], [2.0, 12.81, 9.2], [4.01, 5.96, 10.37], [4.01, 0.89, 10.38], [2.01, 10.26, 10.74], [2.0, 3.43, 11.02], [4.02, 11.64, 12.43], [4.02, 8.88, 12.43], [0.0, 2.04, 14.48], [0.0, 4.8, 14.48], [2.01, 10.38, 15.78], [2.01, 3.43, 16.17], [0.0, 7.72, 16.45], [8.03, 12.83, 16.51], [2.01, 5.98, 17.68], [2.01, 0.88, 17.74], [4.02, 10.27, 17.99], [0.0, 3.53, 18.41], [2.01, 11.63, 19.68], [2.01, 8.88, 19.65], [6.02, 2.04, 7.11], [6.02, 4.79, 7.1], [8.03, 10.27, 8.51], [4.01, 3.42, 8.8], [6.02, 7.71, 9.2], [6.02, 12.81, 9.2], [8.03, 5.96, 10.37], [8.03, 0.89, 10.38], [6.03, 10.26, 10.74], [6.02, 3.43, 11.02], [8.03, 11.64, 12.43], [8.03, 8.88, 12.43], [4.02, 2.04, 14.48], [4.02, 4.8, 14.48], [6.03, 10.38, 15.78], [6.02, 3.43, 16.17], [4.02, 7.72, 16.46], [4.02, 12.84, 16.51], [6.03, 5.98, 17.68], [6.03, 0.88, 17.74], [0.01, 10.27, 17.99], [4.02, 3.53, 18.41], [6.03, 11.63, 19.68], [6.03, 8.88, 19.65], [4.05, 8.07, 33.22], [2.04, 9.19, 31.45], [2.04, 6.9, 29.68], [4.03, 8.0, 26.45], [2.02, 9.14, 24.7], [2.03, 6.87, 22.9], [2.04, 4.65, 33.22], [0.03, 5.77, 31.45], [0.03, 3.48, 29.68], [2.03, 4.6, 26.43], [0.01, 5.72, 24.66], [0.02, 3.45, 22.86], [0.03, 8.07, 33.22], [6.05, 9.19, 31.45], [6.05, 6.9, 29.68], [0.02, 8.01, 26.45], [6.04, 9.14, 24.7], [6.04, 6.86, 22.9], [6.06, 4.65, 33.22], [4.04, 5.77, 31.45], [4.05, 3.48, 29.68], [6.04, 4.6, 26.42], [4.03, 5.71, 24.65], [4.03, 3.44, 22.87], [4.05, 1.22, 33.22], [2.04, 2.35, 31.45], [2.04, 0.06, 29.68], [4.04, 1.2, 26.42], [2.03, 2.31, 24.64], [2.03, 0.02, 22.89], [2.04, 11.49, 33.22], [0.03, 12.61, 31.45], [0.03, 10.32, 29.68], [2.02, 11.46, 26.44], [0.01, 12.57, 24.67], [0.02, 10.27, 22.94], [0.03, 1.22, 33.22], [6.05, 2.35, 31.45], [6.05, 0.06, 29.68], [0.02, 1.2, 26.42], [6.05, 2.31, 24.64], [6.04, 0.02, 22.89], [6.06, 11.49, 33.22], [4.04, 12.61, 31.45], [4.05, 10.32, 29.68], [6.04, 11.46, 26.44], [4.03, 12.57, 24.67], [4.03, 10.27, 22.93]], "relaxed_positions_A": [[2.0, 2.04, 7.11], [2.0, 4.79, 7.1], [4.01, 10.27, 8.51], [8.03, 3.42, 8.8], [2.0, 7.71, 9.2], [2.0, 12.81, 9.2], [4.01, 5.96, 10.37], [4.01, 0.89, 10.38], [2.01, 10.26, 10.74], [2.0, 3.43, 11.02], [4.02, 11.64, 12.43], [4.02, 8.88, 12.43], [0.0, 2.04, 14.48], [0.0, 4.8, 14.48], [2.0, 10.28, 15.8], [2.01, 3.43, 16.17], [0.0, 7.75, 16.47], [8.03, 12.86, 16.54], [2.01, 5.99, 17.68], [2.01, 0.93, 17.75], [4.01, 10.28, 18.01], [-0.0, 3.43, 18.41], [2.0, 11.61, 19.72], [2.0, 8.87, 19.66], [6.02, 2.04, 7.11], [6.02, 4.79, 7.1], [8.03, 10.27, 8.51], [4.01, 3.42, 8.8], [6.02, 7.71, 9.2], [6.02, 12.81, 9.2], [8.03, 5.96, 10.37], [8.03, 0.89, 10.38], [6.03, 10.26, 10.74], [6.02, 3.43, 11.02], [8.03, 11.64, 12.43], [8.03, 8.88, 12.43], [4.02, 2.04, 14.48], [4.02, 4.8, 14.48], [6.02, 10.27, 15.8], [6.02, 3.43, 16.17], [4.01, 7.75, 16.47], [4.01, 12.86, 16.54], [6.02, 5.99, 17.67], [6.02, 0.93, 17.75], [-0.0, 10.28, 18.01], [4.02, 3.43, 18.41], [6.02, 11.61, 19.72], [6.02, 8.87, 19.66], [4.04, 8.06, 33.21], [2.02, 9.19, 31.44], [2.03, 6.9, 29.67], [4.03, 8.01, 26.47], [2.02, 9.15, 24.72], [2.02, 6.85, 22.94], [2.03, 4.64, 33.21], [0.02, 5.77, 31.44], [0.02, 3.48, 29.67], [2.02, 4.59, 26.46], [0.02, 5.72, 24.69], [0.02, 3.45, 22.9], [0.02, 8.06, 33.21], [6.04, 9.19, 31.44], [6.04, 6.9, 29.67], [0.02, 8.01, 26.47], [6.04, 9.15, 24.72], [6.04, 6.85, 22.94], [6.04, 4.64, 33.21], [4.03, 5.77, 31.44], [4.03, 3.48, 29.67], [6.04, 4.59, 26.46], [4.03, 5.72, 24.69], [4.03, 3.45, 22.9], [4.04, 1.22, 33.21], [2.02, 2.34, 31.44], [2.03, 0.06, 29.67], [4.03, 1.19, 26.45], [2.02, 2.32, 24.68], [2.02, 0.03, 22.92], [2.03, 11.48, 33.21], [0.02, 12.61, 31.44], [0.02, 10.32, 29.67], [2.02, 11.46, 26.46], [0.02, 12.58, 24.69], [0.02, 10.27, 22.95], [0.02, 1.22, 33.21], [6.04, 2.34, 31.44], [6.04, 0.06, 29.67], [0.02, 1.19, 26.45], [6.04, 2.32, 24.68], [6.04, 0.03, 22.92], [6.04, 11.48, 33.21], [4.03, 12.61, 31.44], [4.03, 10.32, 29.67], [6.04, 11.46, 26.46], [4.03, 12.58, 24.69], [4.03, 10.27, 22.95]], "largest_force_eV_per_A": 0.049}, "notes_on_the_results": {"warnings": ["ZrTe₅ has few states at its Fermi level, which its faces, strain or doping can therefore move, and it's calculated without spin–orbit coupling. On this k-mesh its slab shows a gap of 0.24 eV, within which that level is unsure, and the standard errors allow half of it.", "ZrTe₂ has few states at its Fermi level, which its faces, strain or doping can therefore move, and it's calculated without spin–orbit coupling."]}, "run_times": ["structure search with the learned potential PET-MAD and D3 (96 atoms): 91 s on 16 vCPUs (AMD EPYC).", "r²SCAN+rVV10 relaxation of a slab in our DFT code, 3 runs (48 to 96 atoms): 26 to 122 s each on 16 vCPUs (AMD EPYC, Intel Xeon).", "r²SCAN+rVV10 single point of a slab in our DFT code (96 atoms): 229 s on 60 vCPUs (Intel Xeon).", "r²SCAN+rVV10 single point of a slab in our DFT code, 2 runs (48 atoms): 106 to 134 s each on 16 vCPUs (AMD EPYC, Intel Xeon)."]}